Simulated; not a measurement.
{"material": "AlN with Ti on 2.08% of the cation sites and C on 2.08% of the anion sites, stress-free", "wanted": "its permittivity, stiffness and piezoelectric constants", "series": ["AlN with 1 X on cation sites and 1 C on anion sites, in a cell of 48 formula units, stress-free: the element X changes", "Wurtzites with 1 Ti on cation sites and 1 C on anion sites, in a cell of 48 formula units, stress-free: the host changes", "AlN with n Ti on cation sites and n C on anion sites, in a cell of 48 formula units, stress-free: the number n changes"], "method": "Plane-wave PAW DFT in our DFT code, at 0 K, in a neutral periodic cell of 48 formula units, Al47TiCN47, with a smooth cutoff centred at 570 eV (510 in HSE06). Structures were searched with the learned potential PET-MAD, and relaxed on the forces of r²SCAN+rVV10. The cations are in one fixed quasi-random arrangement. Vacancies and guest anions are on the lowest sites that a search of the stress-free phase found. The cell's a and c are relaxed, and it keeps its hexagonal shape. Values in r²SCAN, PBEsol, LDA and HSE06 are each relaxed again in that functional, on its own lattice. Gaps are between the last filled and the first empty level on four k-points that include Γ, after a search for lower electronic states. Optical permittivities and Born charges are by perturbation theory, on k-points that our DFT code refines. The ions' harmonic response, the stiffness and the Berry phases are by finite differences on the k-point (¼, ¼, ¼), and in HSE06 on those four points.", "definitions": "Permittivities are relative and at fixed strain, stiffnesses are at fixed field, and piezoelectric constants are the proper ones. All are those of one domain, with no part from moving walls, hopping defects or a change of phase. Axis 3 is c, from a cation to the anion that it bonds along c, and the tensors are averaged about it. d33f = e33/C33 and e31f = e31 − e33·C13/C33 are a clamped film's, kt² = e33²/(e33² + ε₀·ε33·C33), and the sound speed is the longitudinal one at open circuit. The effective polar frequency is that at which one vibration with all the Born charges' strength would give the ions' part of the permittivity. The shifts are means along axis 3, for a field or a strain along it, and linearity is tested only there. Coordinations are Hoppe's effective ones.", "known_errors": ["Mean errors of r²SCAN+rVV10 against measurements at room temperature, with marks that were set beforehand: undoped wurtzites' stiffness, 5% on 15 values (mark 10%); undoped wurtzites' piezoelectric constants, 17% on 6 values (mark 20%); undoped wurtzites' static permittivity, 8% on 5 values (mark 15%); AlScN's stiffness, 5% on 14 values (mark 10%) and 8% on 6 changes with doping (mark 50%); AlScN's piezoelectric constants e, 10% on 11 values (mark 20%) and 22% on 2 changes with doping (mark 50%); AlScN's piezoelectric constants d, 13% on 7 values (mark 30%); d33 in wurtzite alloys other than AlScN, 57% on 4 values (mark 30%), which misses; their gain in d33, 37% on 6 changes with doping (mark 50%); AlN alloys' coupling, 36% on 7 values (mark 30%) and 65% on 2 changes with doping (mark 50%), which misses; AlN alloys' sound speed, 6% on 5 values (mark 7%) and 20% on 3 changes with doping (mark 50%); AlN alloys' static permittivity, 19% on 8 values (mark 20%); wurtzites' optical permittivity, 12% on 11 values (mark 10%) and 37% on 5 changes with doping (mark 50%), which misses.", "For AlN and its alloys alone, the sizes were off by these amounts: static permittivity −35 to +15% (9 values); constants e −13 to +24% (14 values); constants d −22 to +28% (9 values); coupling −4 to +94% (7 values); stiffness −16 to +14% (19 values); optical permittivity −6 to −3% (3 values).", "Most alloys' measured values are films' or resonators', and laboratories differ by up to about half, so that error may not all be the method's. Strained films, GaN's piezoelectric constants and hosts other than AlN, GaN and ZnO weren't checked against measurements.", "Against denser k-meshes, in three alloys, the semilocal permittivities, stiffnesses and e33 moved by 0.2% at most, and the shears' e by under 2%.", "In 8 polar cells VASP, along our DFT code's patterns of shifts, differed on average by 12.6% in the ions' part of ε33, 1.2% in e33 and 0.3% in C33.", "In 12 nitride alloys, the standard deviation between two or three quasi-random arrangements was 0 to 8% in e33, 1 to 12% in d33f and 0 to 5% in ε33."], "phases": {"wurtzite": {"static_permittivity_33": {"r²SCAN+rVV10": 9.59, "r²SCAN": 9.61, "PBEsol": 10.28, "LDA": 10.01, "HSE06": 9.59}, "static_permittivity_11": {"r²SCAN+rVV10": 7.92, "r²SCAN": 7.94, "PBEsol": 8.44, "LDA": 8.24, "HSE06": 7.89}, "optical_permittivity_33": {"r²SCAN+rVV10": 4.57, "r²SCAN": 4.55, "PBEsol": 4.98, "LDA": 4.87, "HSE06": 4.48}, "optical_permittivity_11": {"r²SCAN+rVV10": 4.29, "r²SCAN": 4.28, "PBEsol": 4.66, "LDA": 4.56, "HSE06": 4.22}, "e33_C_per_m2": {"r²SCAN+rVV10": 1.54, "r²SCAN": 1.49, "PBEsol": 1.62, "LDA": 1.68, "HSE06": 1.56}, "e31_C_per_m2": {"r²SCAN+rVV10": -0.59, "r²SCAN": -0.57, "PBEsol": -0.63, "LDA": -0.66, "HSE06": -0.59}, "e15_C_per_m2": {"r²SCAN+rVV10": -0.29, "r²SCAN": -0.28, "PBEsol": -0.32, "LDA": -0.34, "HSE06": -0.3}, "d33_pm_per_V": {"r²SCAN+rVV10": 5.4, "r²SCAN": 5.2, "PBEsol": 6.3, "LDA": 6.3, "HSE06": 5.5}, "d31_pm_per_V": {"r²SCAN+rVV10": -2.2, "r²SCAN": -2.1, "PBEsol": -2.6, "LDA": -2.6, "HSE06": -2.2}, "d15_pm_per_V": {"r²SCAN+rVV10": -2.4, "r²SCAN": -2.3, "PBEsol": -2.9, "LDA": -3.0, "HSE06": -2.5}, "d33f_pm_per_V": {"r²SCAN+rVV10": 4.11, "r²SCAN": 3.99, "PBEsol": 4.72, "LDA": 4.67, "HSE06": 4.2}, "e31f_C_per_m2": {"r²SCAN+rVV10": -1.04, "r²SCAN": -0.99, "PBEsol": -1.14, "LDA": -1.19, "HSE06": -1.06}, "thickness_coupling_kt2_percent": {"r²SCAN+rVV10": 6.9, "r²SCAN": 6.5, "PBEsol": 7.7, "LDA": 8.1, "HSE06": 7.1}, "C33_GPa": {"r²SCAN+rVV10": 373, "r²SCAN": 373, "PBEsol": 343, "LDA": 359, "HSE06": 370}, "C11_GPa": {"r²SCAN+rVV10": 403, "r²SCAN": 401, "PBEsol": 373, "LDA": 391, "HSE06": 402}, "C12_GPa": {"r²SCAN+rVV10": 142, "r²SCAN": 139, "PBEsol": 138, "LDA": 145, "HSE06": 142}, "C13_GPa": {"r²SCAN+rVV10": 109, "r²SCAN": 106, "PBEsol": 108, "LDA": 114, "HSE06": 111}, "C44_GPa": {"r²SCAN+rVV10": 121, "r²SCAN": 122, "PBEsol": 110, "LDA": 114, "HSE06": 121}, "sound_speed_along_c_km_per_s": {"r²SCAN+rVV10": 11.04, "r²SCAN": 11.03, "PBEsol": 10.67, "LDA": 10.81, "HSE06": 11.0}, "gap_eV": {"r²SCAN+rVV10": 3.94, "r²SCAN": 3.94, "PBEsol": 3.49, "LDA": 3.5, "HSE06": 5.04}, "lattice_constants_A": {"r²SCAN+rVV10": [3.113, 4.972], "r²SCAN": [3.116, 4.979], "PBEsol": [3.122, 4.981], "LDA": [3.097, 4.943], "HSE06": [3.114, 4.967]}, "what_explains_them_in_r²SCAN+rVV10": {"c_over_a": 1.597, "mean_u": 0.3822, "least_and_most_buckling_of_a_column_A": [0.56, 0.59], "volume_per_cation_site_A3": 20.86, "density_g_per_cm3": 3.294, "by_element": {"Al": {"coordination": 4.0, "bond_A": 1.892, "bader_charge_e": 2.5, "born_charge_11_33_e": [2.54, 2.7], "shift_against_N_pm_per_MV_per_cm": 0.21, "shift_against_N_pm_per_percent_of_strain": 0.95}, "Ti": {"coordination": 4.0, "bond_A": 1.939, "bader_charge_e": 1.95, "born_charge_11_33_e": [2.71, 3.54], "shift_against_N_pm_per_MV_per_cm": 0.17, "shift_against_N_pm_per_percent_of_strain": 1.11}, "N": {"coordination": 4.0, "bond_A": 1.892, "bader_charge_e": -2.49, "born_charge_11_33_e": [-2.56, -2.7]}, "C": {"coordination": 4.0, "bond_A": 1.927, "bader_charge_e": -2.59, "born_charge_11_33_e": [-2.15, -3.76], "shift_against_N_pm_per_MV_per_cm": -0.06, "shift_against_N_pm_per_percent_of_strain": -0.18}}, "vacancies'_and_guest_anions'_sites": [{"what": "C", "bonded_sites": ["Al", "Al", "Al", "Ti"], "nearest_dopant_A": 1.9}], "effective_polar_frequency_11_33_per_cm": [677, 617], "ions'_part_of_the_permittivity_33": {"linear": 5.02, "between fields of ±1 MV/cm": 5.02}, "with_the_ions_clamped": {"e33_C_per_m2": -0.46, "C33_GPa": 466}, "ions'_part_of_e33_C_per_m2": {"linear": 2.0, "between strains of ±0.5%": 2.0}}}}, "changes": {"from": "AlN, stress-free", "the wurtzite phase's static permittivity along c": {"r²SCAN+rVV10": 0.44, "r²SCAN": 0.44, "PBEsol": 0.49, "LDA": 0.48, "HSE06": 0.44, "methods_agree_on_the_sign": "yes"}, "the wurtzite phase's e33, in C/m²": {"r²SCAN+rVV10": 0.03, "r²SCAN": 0.03, "PBEsol": 0.03, "LDA": 0.04, "HSE06": 0.03, "methods_agree_on_the_sign": "yes"}, "the wurtzite phase's d33 with its plane clamped, in pm/V": {"r²SCAN+rVV10": 0.19, "r²SCAN": 0.18, "PBEsol": 0.24, "LDA": 0.24, "HSE06": 0.18, "methods_agree_on_the_sign": "yes"}, "the wurtzite phase's thickness coupling kt², in %": {"r²SCAN+rVV10": 0.1, "r²SCAN": 0.1, "PBEsol": 0.1, "LDA": 0.2, "HSE06": 0.0, "methods_agree_on_the_sign": "too close to tell"}, "the wurtzite phase's C33, in GPa": {"r²SCAN+rVV10": -11, "r²SCAN": -11, "PBEsol": -11, "LDA": -12, "HSE06": -11, "methods_agree_on_the_sign": "yes"}}, "r²SCAN+rVV10_structure_of_the_wurtzite_phase": {"cell_A": [[9.339, 0.0, 0.0], [0.0, 10.784, 0.0], [0.0, 0.0, 9.944]], "fractional_positions": {"Al": "0.9995 0.0001 0.9999; 0.1661 0.2508 0.9998; 0.9999 0.1667 0.2502; 0.1664 0.4171 0.2502; 0.9977 0.0001 0.5015; 0.1649 0.2526 0.5015; 0.0003 0.1665 0.7501; 0.1661 0.4183 0.7507; 0.9996 0.4999 0.0006; 0.1663 0.7492 0.9998; 0.9996 0.6663 0.2503; 0.1652 0.9158 0.2460; 0.9991 0.4999 0.5007; 0.1652 0.7474 0.5014; 0.9988 0.6657 0.7509; 0.1641 0.9151 0.7501; 0.3334 0.0001 0.9963; 0.5006 0.2508 0.9998; 0.3333 0.1685 0.2460; 0.5003 0.4171 0.2502; 0.5017 0.2526 0.5015; 0.3333 0.1699 0.7500; 0.5005 0.4183 0.7507; 0.3333 0.5003 0.0004; 0.5004 0.7492 0.9998; 0.3333 0.6665 0.2503; 0.5015 0.9158 0.2460; 0.3333 0.5002 0.5006; 0.5015 0.7474 0.5014; 0.3333 0.6672 0.7502; 0.5026 0.9151 0.7501; 0.6672 0.0001 0.9999; 0.8333 0.2497 0.0002; 0.6667 0.1668 0.2502; 0.8333 0.4164 0.2503; 0.6690 0.0001 0.5016; 0.8333 0.2498 0.5007; 0.6663 0.1665 0.7501; 0.8333 0.4158 0.7506; 0.6671 0.4999 0.0006; 0.8333 0.7499 0.0007; 0.6670 0.6663 0.2503; 0.8333 0.9167 0.2501; 0.6676 0.4999 0.5007; 0.8333 0.7499 0.5004; 0.6679 0.6657 0.7509; 0.8333 0.9161 0.7511", "Ti": "0.3334 0.0002 0.4947", "N": "0.9993 0.0005 0.1908; 0.1657 0.2507 0.1908; 0.0004 0.1665 0.4416; 0.1661 0.4180 0.4412; 0.9976 0.9997 0.6917; 0.1652 0.2530 0.6917; 0.0000 0.1667 0.9412; 0.1665 0.4175 0.9416; 0.9996 0.4999 0.1914; 0.1665 0.7489 0.1908; 0.9990 0.6658 0.4411; 0.1604 0.9132 0.4378; 0.9989 0.4998 0.6915; 0.1646 0.7475 0.6917; 0.9994 0.6662 0.9417; 0.1652 0.9157 0.9427; 0.3333 0.0001 0.1914; 0.5009 0.2507 0.1908; 0.3333 0.1736 0.4378; 0.5006 0.4181 0.4412; 0.5014 0.2530 0.6917; 0.3333 0.1685 0.9427; 0.5002 0.4175 0.9416; 0.3333 0.5000 0.1916; 0.5001 0.7489 0.1908; 0.3333 0.6671 0.4416; 0.5064 0.9131 0.4378; 0.3333 0.5005 0.6914; 0.5021 0.7475 0.6917; 0.3333 0.6667 0.9412; 0.5015 0.9157 0.9427; 0.6674 0.0005 0.1908; 0.8333 0.2498 0.1915; 0.6662 0.1665 0.4416; 0.8333 0.4159 0.4413; 0.6691 0.9997 0.6917; 0.8333 0.2496 0.6914; 0.6667 0.1667 0.9412; 0.8333 0.4162 0.9416; 0.6671 0.4999 0.1915; 0.8333 0.7501 0.1916; 0.6677 0.6658 0.4411; 0.8333 0.9164 0.4409; 0.6677 0.4998 0.6915; 0.8333 0.7498 0.6914; 0.6673 0.6662 0.9417; 0.8333 0.9163 0.9418", "C": "0.3334 0.0002 0.6860"}}, "run_times": ["one phase's search with PET-MAD, and its r²SCAN+rVV10 relaxations in our DFT code, 2 runs (96 atoms): 762 to 886 s each on 8 vCPUs (Intel Xeon).", "r²SCAN+rVV10 relaxations and responses to fields and strains, for 1 phase, in our DFT code (96 atoms): 1,113 s on 16 vCPUs (Intel Xeon).", "the phases relaxed again in r²SCAN, in our DFT code, with steps from PET-MAD (96 atoms): 46 s on 8 vCPUs (Intel Xeon).", "r²SCAN relaxations and responses to fields and strains, for 1 phase, in our DFT code (96 atoms): 430 s on 16 vCPUs (Intel Xeon).", "the phases relaxed again in PBEsol, in our DFT code, with steps from PET-MAD (96 atoms): 55 s on 8 vCPUs (Intel Xeon).", "PBEsol relaxations and responses to fields and strains, for 1 phase, in our DFT code (96 atoms): 737 s on 16 vCPUs (AMD EPYC).", "the phases relaxed again in LDA, in our DFT code, with steps from PET-MAD (96 atoms): 68 s on 8 vCPUs (Intel Xeon).", "LDA relaxations and responses to fields and strains, for 1 phase, in our DFT code (96 atoms): 592 s on 16 vCPUs (Intel Xeon).", "HSE06 relaxations and responses to fields and strains, for 1 phase, in our DFT code (96 atoms): 7,640 s on 16 vCPUs (Intel Xeon)."]}